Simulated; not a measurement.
{"formula": "KBiCdBr6", "space_group": "P-31c", "property": "relaxed structure and formation energy", "method": {"name": "r²SCAN+rVV10", "program": "dft"}, "notes": ["A learned potential took the relaxation's first steps, and DFT finished it. No distortion of lower symmetry was looked for, except any that an order of spins or orbitals brings, so the crystal may be unstable against one.", "The values with spin–orbit coupling rest on a further run, with no atom moved. All the others leave it out. In our tests on four compounds of Pb, formation energies lay 0.12 eV per atom below measured enthalpies on average without the coupling, and 0.03 below with it.", "The hull is built from a list of measured and predicted phases of these elements, in the same method. Most of those were relaxed by a learned potential and then loosely by DFT, which in a few left the potential's cell as it was.", "Without spin–orbit coupling, which lowers free atoms of Tl, Pb, Bi and Po, the cohesive energy is too high.", "Our list of phases has no other structure of this formula, so none was compared.", "Without spin–orbit coupling, the gap in r²SCAN+rVV10 of a compound of Pb, Bi or Po can be far wider than the real one, as it is in PbTe and Bi₂Te₃.", "With spin–orbit coupling a gap in r²SCAN+rVV10 is usually too narrow, so it needn't be nearer the real one than the gap without."], "values": {"formation_energy_eV_per_atom": -1.151, "energy_above_hull_meV_per_atom": 23, "cohesive_energy_eV_per_atom": 2.67, "band_gap_eV": 3.91, "gap_is_direct": false, "least_direct_gap_eV": 4.04, "density_g_per_cm3": 4.44, "volume_Å3_per_atom": 34.93, "magnetic_order": "none", "formation_energy_with_spin_orbit_eV_per_atom": -1.106, "band_gap_with_spin_orbit_eV": 2.88, "least_direct_gap_with_spin_orbit_eV": 2.91, "dimensions_of_bonding": 3, "is_polar": false, "nearest_neighbours_Å": {"Cd–Br": 2.78, "Bi–Br": 2.87, "K–Br": 3.23}, "neighbours": {"K": "6 Br at 3.23 Å [KBr₆ octahedron]", "Bi": "6 Br at 2.87 Å [BiBr₆ octahedron, angles 83 to 97°]", "Cd": "6 Br at 2.78 Å [CdBr₆ octahedron, angles 86 to 97°]", "Br": "1 Cd at 2.78 Å, 1 Bi at 2.87 Å (Cd–Br–Bi 96°) and 1 K at 3.23 Å"}, "lowest_mixture_of_other_formulas": [{"formula": "K2BiBr5", "space_group": "Pnma", "share_of_atoms": 0.444, "formation_energy_eV_per_atom": -1.449, "structure_is_by_analogy": true}, {"formula": "CdBr2", "space_group": "P6_3mc", "share_of_atoms": 0.333, "formation_energy_eV_per_atom": -1.048, "structure_is_from": "the Materials Project"}, {"formula": "BiBr3", "space_group": "C2/m", "share_of_atoms": 0.222, "formation_energy_eV_per_atom": -0.814, "structure_is_from": "the Materials Project"}], "energy_above_that_mixture_meV_per_atom": 23}, "structure": {"cell": {"a": 7.257, "c": 13.783}, "sites": [["K", "2b", 0, 0, 0], ["Bi", "2c", "1/3", "2/3", 0.25], ["Cd", "2d", "2/3", "1/3", 0.25], ["Br", "12i", 0.0097, 0.3731, 0.6315]], "relaxed_in": "r²SCAN+rVV10", "before_relaxation": {"source": "a calculated one from the Alexandria database", "space_group": "P-31c", "cell": {"a": 7.383, "c": 14.55}, "sites": [["K", "2b", 0, 0, 0], ["Bi", "2c", "1/3", "2/3", 0.25], ["Cd", "2d", "2/3", "1/3", 0.25], ["Br", "12i", 0.0073, 0.3736, 0.6369]]}}, "notes_on_the_results": {"notes": ["Through its 6 Br, Bi shares edges with 3 Cd. Through its 6 Br, Cd shares edges with 3 Bi. That count leaves out K.", "The formation energy is relative to bcc K, rhombohedral Bi, hcp Cd and solid Br₂.", "No moments survive from a start with parallel spins.", "The band gap is indirect, from a point near k = (0.33, 0, 0) to a point near k = (0, 0, 0.44). The least direct gap lies at a point near k = (0.46, −0.21, 0.09). Here k is in the reciprocal axes of the conventional cell."], "on_the_method": {"known_error": "On compounds with a large volume per atom in our tests, it missed measured formation enthalpies by 0.06 eV per atom and volumes by 1.7% on average. Its competing phases and elements may have used any of our builds. Put on one zero, their energies agreed within 0.13 meV per atom in nine of ten, but about one magnetic run in fifty ended in another state."}}, "run_times": {"relaxation_and_ground_state": ["The learned potential PET-MAD, first guess at the structure, which DFT may not use (18 atoms): 12 s on 4 vCPUs (AMD EPYC).", "r²SCAN+rVV10 single point, 2 runs (18 atoms): 6 s (75 k-points) and 8 s (32 k-points, spin-polarised) on 16 vCPUs (AMD EPYC).", "r²SCAN+rVV10 single point (18 atoms, 12 k-points): 9 s on 4 vCPUs (Intel Xeon).", "r²SCAN+rVV10 relaxation (18 atoms, 32 k-points, 6 steps): 14 s on 16 vCPUs (AMD EPYC).", "r²SCAN+rVV10 single point with band energies, 4 runs (18 atoms, 32 k-points): from 10 s (bands at 27 k-points) to 12 s (bands at 21 k-points) on 16 vCPUs, summing to 45 s.", "r²SCAN+rVV10+SOC single point with band energies, 2 runs (18 atoms, 12 k-points): 19 s (with a search for the band edges over many further k-points) and 21 s (bands at 12 k-points) on 16 vCPUs (Intel Xeon).", "Together these used 32 vCPU-minutes."]}}